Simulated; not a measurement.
{"formula": "Ba3Ti2O7", "space_group": "I4/mmm", "property": "Seebeck coefficient against doping and temperature", "of": {"carriers": "holes"}, "method": {"name": "Boltzmann equation at a constant relaxation time, on r²SCAN's bands with spin–orbit coupling", "program": "The DFT code and BoltzTraP2 26.3.1", "known_error": "In our only tests with gaps over 1 eV in r²SCAN, on three oxides and TiCoSb, whose gaps reach 2.2 eV, it fell short of all 14 measured coefficients, typically by a third. Our checks add no k-points between the lines that a note describes, so a value can occasionally be off by several times what they show, above all where many bands cross near an edge, as in a supercell."}, "notes": ["Each mass is that of one parabolic band with as many holes and the same conductivity or Seebeck coefficient.", "The values without an axis are for grains of all orientations side by side.", "While one sign of carrier conducts, the coefficient depends on how the relaxation time changes with energy, and not on its length. The second set of values has scattering in proportion to the density of states, which in doped crystals missed measurements by more, nearly always falling short, and sometimes had the wrong sign.", "Doping only moves the Fermi level in the static crystal's bands, which is crude at 10²¹ per cm³. Phonon drag and polarons are left out, and whether the crystal can be so doped or so heated isn't calculated.", "The remaining notes are on the crystal's structure and ground state.", "The gap in r²SCAN is typically 20 to 30% too narrow, by our tests."], "caution": "Some of these results are doubtful; see the notes after them.", "structure": {"cell": {"a": 4.004, "c": 21.34}, "sites": [["Ba", "2a", 0, 0, 0], ["Ba", "4e", 0, 0, 0.1833], ["Ti", "4e", 0, 0, 0.405], ["O", "2b", 0, 0, 0.5], ["O", "4e", 0, 0, 0.3142], ["O", "8g", 0, 0.5, 0.0945]], "relaxed_in": "r²SCAN", "starting_structure": "a calculated one from the Alexandria database"}, "values": {"net_doping_per_cm3": [1e+18, 1e+19, 1e+20, 1e+21], "seebeck_coefficient_microvolt_per_K": {"300 K": [812, 614, 415, 217], "600 K": [863, 665, 466, 267], "900 K": [893, 695, 496, 297]}, "seebeck_coefficient_with_scattering_by_density_of_states_microvolt_per_K": {"300 K": [804, 605, 408, 216], "600 K": [870, 672, 474, 276], "900 K": [895, 697, 498, 299]}, "seebeck_coefficient_by_axis_microvolt_per_K": {"a": {"300 K": [810, 611, 413, 216], "600 K": [866, 668, 470, 271], "900 K": [899, 701, 502, 304]}, "c": {"300 K": [819, 620, 422, 221], "600 K": [852, 654, 455, 254], "900 K": [870, 672, 473, 272]}}, "conductivity_over_relaxation_time_1e18_per_ohm_m_s": {"300 K": [0.0064, 0.064, 0.64, 6.4], "600 K": [0.0062, 0.062, 0.62, 6.2], "900 K": [0.0061, 0.061, 0.61, 6.0]}, "conductivity_over_relaxation_time_by_axis_1e18_per_ohm_m_s": {"a": {"300 K": [0.0073, 0.073, 0.73, 7.3], "600 K": [0.0072, 0.072, 0.72, 7.2], "900 K": [0.0072, 0.072, 0.72, 7.1]}, "c": {"300 K": [0.0045, 0.045, 0.45, 4.7], "600 K": [0.0043, 0.043, 0.43, 4.3], "900 K": [0.0039, 0.039, 0.39, 3.8]}}, "fermi_level_below_the_valence_band_top_eV": {"300 K": [-0.18, -0.12, -0.06, 0.0], "600 K": [-0.41, -0.29, -0.17, -0.05], "900 K": [-0.65, -0.47, -0.29, -0.11]}, "conductivity_mass_in_electron_masses": {"300 K": [4.4, 4.4, 4.4, 4.4], "600 K": [4.5, 4.5, 4.5, 4.5], "900 K": [4.6, 4.6, 4.6, 4.7]}, "seebeck_mass_in_electron_masses": {"300 K": [12, 12, 12, 11], "600 K": [8.7, 8.7, 8.7, 8.4], "900 K": [7.4, 7.4, 7.3, 7.2]}, "highest_power_factor_over_relaxation_time_1e10_W_per_m_K2_s": {"300 K": 30, "600 K": 44, "900 K": 53}, "doping_at_that_power_factor_per_cm3": {"300 K": 1e+21, "600 K": 1e+21, "900 K": 1e+21}, "seebeck_coefficient_at_that_power_factor_microvolt_per_K": {"300 K": 217, "600 K": 267, "900 K": 297}, "gap_of_these_bands_eV": 2.3}, "ground_state": {"method": "r²SCAN", "program": "dft", "energy_above_hull_meV_per_atom": 7, "magnetic_order": "none"}, "notes_on_the_results": {"notes": ["The bands have a gap of 2.30 eV, against a gap of 2.31 eV without spin–orbit coupling.", "Within 0.3 eV of their top, the valence bands have maxima at the zone-boundary point k = (0.5, 0, 0.5) (2 valleys), at the zone-boundary point k = (0.5, 0.5, 0) (2 valleys, 0.01 eV lower), at the zone-boundary point k = (0, 0, 1) (one valley, 0.01 eV lower), at a point near k = (0.19, 0, 0) (4 valleys, 0.02 eV lower) and further off at other points. Here k is in the reciprocal axes of the conventional cell. Valleys with a barrier of under 15 meV between them count as one. Where two bands cross, the interpolation can make the crossing look like a valley.", "The sums count the calculated bands' states within 1.2 eV of the band edges, with BoltzTraP2's limit on the Fermi function's argument (fd._FD_XMAX) set to 60. For the second set, our script finds the mean squared velocity at each energy in bins of 0.005 meV, on up to eight randomly shifted k-meshes.", "BoltzTraP2 interpolated the bands from 415 k-points that symmetry leaves distinct, and misses further points near the edges by about 1 meV. The crystal's lattice planes lie up to 10.7 Å apart, so each k-point near a band edge was put on a line of 12 across the zone, at right angles to those planes. As a check, the sums were repeated with lines of half as many, and with a Fourier series that is smoother from one line to the next, each time with other random shifts. That changes the given tables of Seebeck coefficients and conductivities by 2% or less, with a coefficient's size taken as at least 86 μV/K and at most 500.", "The highest power factor is sought among the dopings of 10¹⁷ to 10²¹ per cm³ that give the coefficient the carriers' own sign, and leave the Fermi level within 0.5 eV of the gap. At 300, 600 and 900 K it is still rising at one of those limits."]}, "run_times": {"this_property": ["r²SCAN+SOC single point with band energies, 3 runs (12 atoms, 64 k-points): from 10 s (bands at 30 k-points) to 23 s (bands at 159 k-points) on 16 vCPUs (AMD EPYC), summing to 44 s.", "r²SCAN+SOC single point with band energies (12 atoms, 64 k-points, bands at 227 k-points): 27 s on 16 vCPUs (Intel Xeon).", "BoltzTraP2, band interpolation and Boltzmann transport, 3 runs (12 atoms, 13 bands): from 28 s (415 irreducible k-points) to 32 s (242 irreducible k-points) on 4 vCPUs (AMD EPYC), summing to 92 s.", "BoltzTraP2, band interpolation and search for valleys (12 atoms, 13 bands, 194 irreducible k-points): 4 s on 4 vCPUs (AMD EPYC).", "Together these used 25 vCPU-minutes."]}}